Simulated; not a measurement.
{"formula": "Y2SbH3", "space_group": "C2/m", "property": "band gap", "method": {"name": "HSE06, without phonons or spin–orbit coupling, but for the values that name the coupling", "program": "dft", "known_error": "In our tests on 27 semiconductors to which it gave under 1 eV, HSE06 missed the measured gap by 0.2 eV on average."}, "notes": ["HSE06's band edges were sought on its k-mesh, at points where the ground state's bands lie at or near their edges, and where its own levels pointed to a narrower gap. So a place that symmetry doesn't fix is usually taken from those bands, and is only rough.", "The change that spin–orbit coupling makes to the gap is from HSE06 made self-consistent with it.", "Coordinates of k are in the reciprocal axes of the conventional cell."], "structure": {"cell": {"a": 14.762, "b": 3.894, "c": 7.162, "beta": 114.79}, "sites": [["Y", "4i", 0.0301, 0, 0.2696], ["Y", "4i", 0.2989, 0, 0.3163], ["Sb", "4i", 0.3675, 0, 0.9554], ["H", "4i", 0.0939, 0, 0.6237], ["H", "4i", 0.1928, 0, 0.4732], ["H", "4i", 0.4351, 0, 0.5876]], "relaxed_in": "r²SCAN", "starting_structure": "a calculated one from the Alexandria database"}, "values": {"band_gap_eV": 0.56, "gap_type": "indirect", "valence_top_at": "near k = (0, 0.1, 0)", "conduction_bottom_at": "near k = (1, 0.27, 0)", "least_direct_gap_eV": 0.84, "least_direct_gap_at": "near k = (0, 0.07, 0)", "band_gap_with_spin_orbit_eV": 0.53, "least_direct_gap_with_spin_orbit_eV": 0.8}, "ground_state": {"method": "r²SCAN", "program": "dft", "energy_above_hull_meV_per_atom": 28, "band_gap_eV": 0.4, "band_gap_with_spin_orbit_eV": 0.38, "magnetic_order": "none"}, "run_times": {"this_property": ["HSE06 single point with band energies, 2 runs (12 atoms): 6 s (30 k-points, bands at 3 k-points) and 23 s (80 k-points, bands at 5 k-points) on 16 vCPUs.", "HSE06+SOC single point with band energies (12 atoms, 30 k-points, bands at 3 k-points): 49 s on 16 vCPUs (AMD EPYC).", "Together these used 21 vCPU-minutes."]}}